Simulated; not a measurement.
{"formula": "NiRhPt2", "space_group": "P4/mmm", "property": "plasma frequency and Fermi velocity", "method": {"name": "r²SCAN", "program": "The DFT code and BoltzTraP2 26.3.1", "known_error": "In our tests on 28 metals, its plasma frequencies missed the measured ones by 13% in the median and were mostly too high, most of all in the magnets Fe and FeSn, at 1.7 and 2.6 times the measured."}, "notes": ["BoltzTraP2 interpolated the bands from 819 irreducible k-points. The sums over the Fermi surface are at 300 K, without spin–orbit coupling. The plasma frequency is Drude's, unscreened. All electrons are taken to have one mean free path λ, which isn't calculated. Correlations that make electrons heavier are left out.", "These are the figures of the magnetic order that is given, and can change much with that order.", "The remaining notes are on the crystal's structure and ground state.", "The magnetic orders were compared without spin–orbit coupling, which is strong on Rh, and can change which is lowest.", "r²SCAN can give a metal moments that are too large, or that the real one lacks, and can choose the wrong order."], "structure": {"cell": {"a": 2.717, "c": 7.54}, "sites": [["Ni", "1a", 0, 0, 0], ["Rh", "1b", 0, 0, 0.5], ["Pt", "2h", 0.5, 0.5, 0.2368]], "relaxed_in": "r²SCAN", "starting_structure": "a calculated one from the Alexandria database"}, "values": {"plasma_frequency_eV": 7.0, "rms_fermi_velocity_1e5_m_per_s": 4.62, "resistivity_times_mean_free_path_1e-16_ohm_m2": 5.69, "lowest_plasma_frequency_eV": 6.38, "highest_plasma_frequency_eV": 7.28, "resistivity_times_mean_free_path_along_best_axis_1e-16_ohm_m2": 5.36, "resistivity_times_mean_free_path_along_worst_axis_1e-16_ohm_m2": 6.49, "spin_polarisation_of_current_percent": 5}, "ground_state": {"method": "r²SCAN", "program": "dft", "energy_above_hull_meV_per_atom": 20, "magnetic_order": "ferromagnetic"}, "notes_on_the_results": {"notes": ["The plasma frequency is 7.28 eV in the ab plane and 6.38 along c, with a root mean square of 7.00.", "The resistivity times λ is 5.36 × 10⁻¹⁶ Ω m² in the ab plane and 6.49 along c, with a harmonic mean of 5.69.", "The mean plasma frequency is 5.07 eV for the majority spin and 4.83 eV for the minority spin, which add in squares. In these sums the two spins have 0.27 and 0.95 states per eV and atom, with root-mean-square velocities of 7.13 and 3.61 × 10⁵ m/s. With one relaxation time, the current's spin polarisation is 5%, in favour of the majority spin."]}, "run_times": {"this_property": ["r²SCAN single point with band energies, 5 runs (4 atoms, 3,888 k-points, spin-polarised): from 10 s (bands at 140 k-points) to 24 s (bands at 819 k-points) on 16 vCPUs (AMD EPYC), summing to 83 s.", "BoltzTraP2, band interpolation and Boltzmann transport, 3 runs (4 atoms, 21 bands): from 33 s (140 irreducible k-points) to 47 s (315 irreducible k-points) on 4 vCPUs (AMD EPYC), summing to 1.9 min.", "Together these used 30 vCPU-minutes."]}}